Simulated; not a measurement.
{"subject": "A step of wet etching: the Si–Si bond of Si(OH)–Si at a corner of a ten-atom cage cut from silicon and capped with H, as on a (111) face, attacked in water by H₂O₂, as an oxidant, with 3 further water molecules", "context": "The cluster is a free molecule that stands for one site of silicon, with no lattice to hold it. The etchant is met in peroxide baths. Clusters and etchants are crossed systematically, so this needn't be a workable etch, and one step's rate isn't a film's etch rate.", "cluster_smiles": "O[Si:1]12[SiH2][SiH]3[SiH2][SiH]([SiH2][SiH]([SiH2]3)[SiH2:2]1)[SiH2]2", "etchant_smiles": "[OH:3][OH:4]", "numbered_atoms": "1 is the centre, 2 leaves it, and 3 or an atom like it attacks, and parts from 4. Protons on N, O, S and halogens are free to move, so the names are of the starting forms.", "total_charge": 0, "method": {"search": "A learned potential (OrbMol-v2), with a correction for the solvent that we fitted to DFT, searched at random for the complexes, intermediates and saddles, with protons passing directly or by way of the other molecules. It kept only paths on which the named etchant breaks the named bond, though a water may bind the centre too, and which leave the cluster's other bonds whole. So an attack by another of the molecules, on another bond or on a capping group may be faster. Most of that search ran on a quicker network that we taught to copy the potential, which then refined the lowest. All structures are closed shells, so no path by way of radicals, or of the solid's own electrons and holes, was searched.", "structures_and_vibrations": "B3LYP-D4 in PySCF, in a C-PCM continuum of water with SMD's radii (but at least 2 Å for metals), then converged the lowest candidates, followed each saddle downhill to both its ends by relaxations in short steps, and gave the vibrations, by differences of its forces. Its basis is def2-SVP on H to F, and def2-TZVP on heavier atoms without the main groups' f functions, with diffuse functions on N, chalcogens and halogens. Every structure, vibration and energy here is from DFT or beyond. ", "energies": "Final energies are single points by PySCF, in the def2-TZVPD basis with density fitting, in SMD's continuum of water at 25 °C, with SMD18's radii for Br and I and at least 2 Å for each metal. Elements past Kr have def2's scalar-relativistic core potentials, and there is no other relativity, no spin–orbit coupling and no counterpoise correction. The second continuum is C-PCM, with 1.2 times the van der Waals radii (1.32 Å for H, and at least 2.4 Å for metals) and no surface tensions. The values in a vacuum are on the same structures. There most ions with two or more negative charges don't bind their last electrons, which only the basis holds in. CCSD(T) is a composite estimate of its basis limit in a vacuum, with ωB97M-V's solvation energy added: Hartree–Fock in quadruple zeta, MP2's correlation extrapolated from triple and quadruple zeta (both by PySCF), and Psi4's DLPNO-CCSD(T) less its local MP2 in triple zeta, with its normal cut-offs, but for a tight one on pairs and looser ones on triples. The bases are jun-cc-pV(n+d)Z for H, B to F and Al to Cl, cc-pwCVnZ for the d block, and aug-cc-pwCVnZ less its highest diffuse shell for the heavier p block, with core potentials from Cu on. The d block's outer cores and the heavier p block's d shells are correlated, and other cores are frozen. On 14 small reactions of ours, the local approximation was 0.014 eV (0.6% of their mean size) from canonical CCSD(T) on average, and at most 0.04 eV (3%), and bound every complex a little too weakly.", "charges_and_bond_orders": "Charges, Wiberg's bond orders (both in intrinsic atomic orbitals) and frontier levels are ωB97M-V's in SMD. Atoms are numbered by their lines in that point's own structure, and angles are in degrees.", "free_energies": "A free energy adds to each method's energy the zero-point and thermal terms of a rigid rotor and harmonic oscillator, with Grimme's free-rotor entropy for soft modes, at 1 mol/L. Each state is the lowest arrangement that was found for it, with no symmetry number or entropy of conformers, so values are for one bond. Changes of conformer and of hydrogen bonds, the moves of protons away from an intermediate's centre or within the reactants' and products' complexes, and a metal's uptake of water are all taken to be fast.", "barriers_and_rates": "The barrier is the largest rise in free energy along the path, from the separate reactants, their complex, or any intermediate that is reached before that rise's top. B3LYP-D4, with estimated thermal terms, judges which minima off the path are so reached. But where such a minimum seemed deep enough to raise the barrier, and its way in lay within about 30 kJ/mol of that top, ωB97M-V at 25 °C settles it for all methods. Every method's barrier is along the path that is lowest by ωB97M-V, which needn't be its own lowest. Rates are Eyring's, with no tunnelling or recrossing. The continuum is that of pure water at 25 °C at every temperature, which is a rough stand-in for a hot or concentrated bath, and its own entropy is counted in the energy. Bringing molecules together costs a gas's entropy here, so a barrier from the separate reactants probably grows too fast with temperature, by roughly 15 kJ/mol in 100 K, and these rates give no reliable activation energy."}, "known_errors": "These calculations missed their check against measurements, in every method. On 31 measured rates of molecules in water, ωB97M-V's barriers are 13 kJ/mol (17%) off on average, which is over a hundredfold in rate. It orders 49 of 53 clearly different pairs of molecules' rates rightly, but its differences are about as far off as the measured ones are large. Against 19 etch rates of Si, Ge and their compounds, each taken as one site's barrier, it's 27 kJ/mol (30%) off, and orders only 16 of 21 clear pairs rightly, so it doesn't predict selectivities. Its 22 activation energies are 30 kJ/mol (51%) too low on average. No molecule tested an oxidation, fluoride's attack on Si, or any bond of Si or Ge but Si–O, and nothing tested HfO₂, ZrO₂, a low-k film or any III–V compound but AlN. For Si–Si and Si–H bonds, ωB97M-V's barriers are 4 kJ/mol (5%) off on average against five etch rates of silicon, in baths with no oxidant. In our oxidations by peroxides, ωB97M-V is on average 14 kJ/mol (about 12% of the barrier) above CCSD(T) at 100 highest saddles whose O–O is over 1.7 Å, by up to 49, but on average level with it at 292 shorter ones. So a barrier with a long O–O is probably too high, and its choice between two mechanisms with unlike O–O lengths is unreliable. The products' complex is the lowest oxidised form that was found, which may lie further steps beyond the last saddle. In our own tests, three new searches in place of the one, with an earlier and less thorough way of following them up, moved 102 barriers by 4 kJ/mol (6%) on average, 13 of them by over 10, and by at most 26. Converging and vibrating the structures again in a triple-zeta basis on every atom moved 21 smaller cases' barriers by 1.2 kJ/mol (1.4%) on average, and by at most 4. The forces leave out the grid's response. Adding it, on a finer grid, moved 34 structures' free energies by 0.3 kJ/mol on average (0.4% of a typical barrier), and by at most 3.", "separate_reactants": {"about": "The zero of every level is the cluster alone at 1 mol/L, and the etchant together with its waters at 1 mol/L, each in the continuum.", "cluster": {"centre": "Si2", "centre's_charge": 0.55, "centre's_neighbours": [{"atoms": "Si2–Si10", "group": "SiH₂(Si), which leaves", "length_ang": 2.346, "bond_order": 0.97, "charge": 0.21}, {"atoms": "Si2–O1", "group": "OH", "length_ang": 1.681, "bond_order": 0.74, "charge": -0.9, "hydrogen_bonds_accepted": 0, "angle_from_the_leaving_atom": 106}, {"atoms": "Si2–Si3", "group": "SiH₂(Si)", "length_ang": 2.354, "bond_order": 0.95, "charge": 0.19, "angle_from_the_leaving_atom": 109}, {"atoms": "Si2–Si11", "group": "SiH₂(Si)", "length_ang": 2.354, "bond_order": 0.95, "charge": 0.19, "angle_from_the_leaving_atom": 109}], "highest_filled_eV": -9.051, "lowest_empty_eV": 0.163}, "etchant_with_its_waters": {"molecules": "H₂O₂ + 3 H₂O", "highest_filled_eV": -10.452}}, "mechanism": "oxidation in several steps", "lowest_path_found": [{"point": "the reactants' complex", "molecules": "Si₁₀H₁₆O + H₂O₂ + 3 H₂O", "free_energy_at_25_C_kJ_per_mol": {"ωB97M-V": 17.5, "PBE0-D3(BJ)": 12.7, "r²SCAN-D4": 14.1, "LC-ωPBE-D3(BJ)": 15.8, "ωB97M-V in C-PCM": 21.0}, "energy_without_thermal_terms_by_ωB97M-V_kJ_per_mol": -38.3, "centre": "Si2", "centre's_charge": 0.53, "centre's_neighbours": [{"atoms": "Si2–Si10", "group": "SiH₂(Si), which leaves", "length_ang": 2.355, "bond_order": 0.95, "charge": 0.2}, {"atoms": "Si2–O1", "group": "OH", "length_ang": 1.678, "bond_order": 0.74, "charge": -0.88, "hydrogen_bonds_accepted": 1, "angle_from_the_leaving_atom": 112}, {"atoms": "Si2–Si3", "group": "SiH₂(Si)", "length_ang": 2.348, "bond_order": 0.97, "charge": 0.22, "angle_from_the_leaving_atom": 108}, {"atoms": "Si2–Si11", "group": "SiH₂(Si)", "length_ang": 2.354, "bond_order": 0.95, "charge": 0.18, "angle_from_the_leaving_atom": 107}]}, {"point": "saddle 1", "what": "Between the two ends of its descents, Si2–O12 forms and H33 moves from O12 to O14.", "unstable_mode_per_cm": "260i", "that_mode_mostly_changes": ["O12–H33", "O14–H33"], "free_energy_at_25_C_kJ_per_mol": {"ωB97M-V": 80.7, "PBE0-D3(BJ)": 77.9, "r²SCAN-D4": 66.3, "LC-ωPBE-D3(BJ)": 86.5, "ωB97M-V in C-PCM": 83.8}, "energy_without_thermal_terms_by_ωB97M-V_kJ_per_mol": 24.6, "note": "By ωB97M-V, with the thermal terms, it lies under a neighbouring minimum, and so is no barrier from that side.", "centre": "Si2", "centre's_charge": 0.68, "centre's_neighbours": [{"atoms": "Si2–Si10", "group": "SiH₂(Si), which leaves", "length_ang": 2.362, "bond_order": 0.92, "charge": 0.17}, {"atoms": "Si2–O1", "group": "OH", "length_ang": 1.727, "bond_order": 0.65, "charge": -0.84, "hydrogen_bonds_accepted": 1, "angle_from_the_leaving_atom": 122}, {"atoms": "Si2–Si3", "group": "SiH₂(Si)", "length_ang": 2.354, "bond_order": 0.93, "charge": 0.19, "angle_from_the_leaving_atom": 119}, {"atoms": "Si2–Si11", "group": "SiH₂(Si)", "length_ang": 2.463, "bond_order": 0.8, "charge": 0.05, "angle_from_the_leaving_atom": 95}, {"atoms": "Si2–O12", "group": "O(O)", "length_ang": 2.017, "bond_order": 0.32, "charge": -0.49, "hydrogen_bonds_accepted": 1, "angle_from_the_leaving_atom": 85}], "other_changing_bonds": [{"atoms": "O12–H33", "length_ang": 1.324, "bond_order": 0.32}, {"atoms": "O14–H33", "length_ang": 1.12, "bond_order": 0.52}]}, {"point": "intermediate 1", "what": "an adduct", "molecules": "Si₁₀H₁₇O₃⁻ + H₃O⁺ + 2 H₂O", "free_energy_at_25_C_kJ_per_mol": {"ωB97M-V": 81.4, "PBE0-D3(BJ)": 78.5, "r²SCAN-D4": 66.5, "LC-ωPBE-D3(BJ)": 89.8, "ωB97M-V in C-PCM": 86.4}, "energy_without_thermal_terms_by_ωB97M-V_kJ_per_mol": 22.3, "centre": "Si2", "centre's_charge": 0.72, "centre's_neighbours": [{"atoms": "Si2–Si10", "group": "SiH₂(Si), which leaves", "length_ang": 2.369, "bond_order": 0.91, "charge": 0.17}, {"atoms": "Si2–O1", "group": "OH", "length_ang": 1.733, "bond_order": 0.64, "charge": -0.85, "hydrogen_bonds_accepted": 1, "angle_from_the_leaving_atom": 123}, {"atoms": "Si2–Si3", "group": "SiH₂(Si)", "length_ang": 2.356, "bond_order": 0.92, "charge": 0.18, "angle_from_the_leaving_atom": 119}, {"atoms": "Si2–Si11", "group": "SiH₂(Si)", "length_ang": 2.487, "bond_order": 0.76, "charge": 0.02, "angle_from_the_leaving_atom": 93}, {"atoms": "Si2–O13", "group": "O(O)", "length_ang": 1.916, "bond_order": 0.39, "charge": -0.51, "hydrogen_bonds_accepted": 1, "angle_from_the_leaving_atom": 85}]}, {"point": "saddle 2", "what": "Between the two ends of its descents, H17 moves from O15 to O1.", "unstable_mode_per_cm": "515i", "that_mode_mostly_changes": ["O1–H17", "O15–H17"], "free_energy_at_25_C_kJ_per_mol": {"ωB97M-V": 90.8, "PBE0-D3(BJ)": 88.4, "r²SCAN-D4": 73.8, "LC-ωPBE-D3(BJ)": 100.0, "ωB97M-V in C-PCM": 100.2}, "energy_without_thermal_terms_by_ωB97M-V_kJ_per_mol": 37.6, "centre": "Si2", "centre's_charge": 0.75, "centre's_neighbours": [{"atoms": "Si2–Si10", "group": "SiH₂(Si), which leaves", "length_ang": 2.512, "bond_order": 0.74, "charge": 0.01}, {"atoms": "Si2–O1", "group": "OH", "length_ang": 1.75, "bond_order": 0.6, "charge": -0.78, "hydrogen_bonds_accepted": 1, "angle_from_the_leaving_atom": 90}, {"atoms": "Si2–Si3", "group": "SiH₂(Si)", "length_ang": 2.373, "bond_order": 0.89, "charge": 0.17, "angle_from_the_leaving_atom": 92}, {"atoms": "Si2–Si11", "group": "SiH₂(Si)", "length_ang": 2.361, "bond_order": 0.91, "charge": 0.17, "angle_from_the_leaving_atom": 93}, {"atoms": "Si2–O12", "group": "O(O)", "length_ang": 1.849, "bond_order": 0.44, "charge": -0.55, "hydrogen_bonds_accepted": 1, "angle_from_the_leaving_atom": 173}], "other_changing_bonds": [{"atoms": "O1–H17", "length_ang": 1.242, "bond_order": 0.38}, {"atoms": "O15–H17", "length_ang": 1.175, "bond_order": 0.45}]}, {"point": "intermediate 2", "what": "an adduct", "molecules": "Si₁₀H₁₈O₃ + 3 H₂O", "free_energy_at_25_C_kJ_per_mol": {"ωB97M-V": 71.8, "PBE0-D3(BJ)": 76.1, "r²SCAN-D4": 64.8, "LC-ωPBE-D3(BJ)": 84.5, "ωB97M-V in C-PCM": 72.3}, "energy_without_thermal_terms_by_ωB97M-V_kJ_per_mol": 19.4, "centre": "Si2", "centre's_charge": 0.66, "centre's_neighbours": [{"atoms": "Si2–Si10", "group": "SiH₂(Si), which leaves", "length_ang": 2.449, "bond_order": 0.79, "charge": 0.12}, {"atoms": "Si2–O1", "group": "OH₂", "length_ang": 2.055, "bond_order": 0.3, "charge": -0.73, "hydrogen_bonds_accepted": 0, "angle_from_the_leaving_atom": 170}, {"atoms": "Si2–Si3", "group": "SiH₂(Si)", "length_ang": 2.357, "bond_order": 0.93, "charge": 0.17, "angle_from_the_leaving_atom": 97}, {"atoms": "Si2–Si11", "group": "SiH₂(Si)", "length_ang": 2.359, "bond_order": 0.93, "charge": 0.18, "angle_from_the_leaving_atom": 97}, {"atoms": "Si2–O13", "group": "O(O)", "length_ang": 1.733, "bond_order": 0.67, "charge": -0.55, "hydrogen_bonds_accepted": 0, "angle_from_the_leaving_atom": 80}], "imaginary_modes_counted_as_real_per_cm": ["7i"]}, {"point": "saddle 3", "what": "Between the two ends of its descents, Si10–O13 forms, Si2–Si10 breaks, O12–O13 breaks, H34 moves from O1 to O15 and H38 moves from O15 to O12.", "unstable_mode_per_cm": "191i", "that_mode_mostly_changes": ["O12–O13", "Si10–O13"], "free_energy_at_25_C_kJ_per_mol": {"ωB97M-V": 92.4, "PBE0-D3(BJ)": 87.3, "r²SCAN-D4": 62.2, "LC-ωPBE-D3(BJ)": 111.9, "ωB97M-V in C-PCM": 91.8}, "energy_without_thermal_terms_by_ωB97M-V_kJ_per_mol": 33.1, "centre": "Si2", "centre's_charge": 0.7, "centre's_neighbours": [{"atoms": "Si2–Si10", "group": "SiH₂(Si), which leaves", "length_ang": 2.485, "bond_order": 0.7, "charge": 0.14}, {"atoms": "Si2–O1", "group": "OH₂", "length_ang": 1.939, "bond_order": 0.38, "charge": -0.72, "hydrogen_bonds_accepted": 0, "angle_from_the_leaving_atom": 165}, {"atoms": "Si2–Si3", "group": "SiH₂(Si)", "length_ang": 2.359, "bond_order": 0.93, "charge": 0.17, "angle_from_the_leaving_atom": 97}, {"atoms": "Si2–Si11", "group": "SiH₂(Si)", "length_ang": 2.359, "bond_order": 0.93, "charge": 0.17, "angle_from_the_leaving_atom": 97}, {"atoms": "Si2–O13", "group": "O(O)", "length_ang": 1.725, "bond_order": 0.66, "charge": -0.55, "hydrogen_bonds_accepted": 0, "angle_from_the_leaving_atom": 72}], "other_changing_bonds": [{"atoms": "Si10–O13", "length_ang": 2.543, "bond_order": 0.12}, {"atoms": "O12–O13", "length_ang": 1.564, "bond_order": 0.86}]}, {"point": "the products' complex", "molecules": "Si₁₀H₁₆O₂ + 4 H₂O", "free_energy_at_25_C_kJ_per_mol": {"ωB97M-V": -483.5, "PBE0-D3(BJ)": -462.1, "r²SCAN-D4": -476.9, "LC-ωPBE-D3(BJ)": -474.3, "ωB97M-V in C-PCM": -486.3}, "energy_without_thermal_terms_by_ωB97M-V_kJ_per_mol": -544.4, "centre": "Si2", "centre's_charge": 1.08, "centre's_neighbours": [{"atoms": "Si2–Si10", "group": "SiH₂(O)(Si), which leaves", "length_ang": 3.219, "bond_order": 0, "charge": 0.87}, {"atoms": "Si2–O1", "group": "OH", "length_ang": 1.654, "bond_order": 0.78, "charge": -0.89, "hydrogen_bonds_accepted": 1}, {"atoms": "Si2–Si3", "group": "SiH₂(Si)", "length_ang": 2.347, "bond_order": 0.93, "charge": 0.18}, {"atoms": "Si2–Si11", "group": "SiH₂(Si)", "length_ang": 2.359, "bond_order": 0.92, "charge": 0.14}, {"atoms": "Si2–O13", "group": "O(Si)", "length_ang": 1.647, "bond_order": 0.71, "charge": -1.0, "hydrogen_bonds_accepted": 0}]}], "barrier": {"at_25_C_kJ_per_mol": {"ωB97M-V": 92.4, "PBE0-D3(BJ)": 88.4, "r²SCAN-D4": 73.8, "LC-ωPBE-D3(BJ)": 111.9, "ωB97M-V in C-PCM": 100.2}, "range_over_the_methods_kJ_per_mol": 38.1, "that_range_as_percent_of_ωB97M-V's_barrier": 41, "by_ωB97M-V_it_runs": "from the separate reactants to saddle 3", "its_parts_by_ωB97M-V_kJ_per_mol": {"energy_in_a_vacuum": -22.5, "the_continuum": 55.6, "zero_point_energy": 2.6, "thermal_enthalpy": -0.7, "minus_T_times_entropy": 57.4}, "the_same_rise_by_the_structures'_B3LYP-D4_kJ_per_mol": 92.5}, "rates": [{"celsius": 25, "barrier_by_ωB97M-V_kJ_per_mol": 92.4, "log10_of_the_rate_per_second_with_1_mol_per_L_of_etchant": {"ωB97M-V": -3.4, "PBE0-D3(BJ)": -2.7, "r²SCAN-D4": -0.1, "LC-ωPBE-D3(BJ)": -6.8, "ωB97M-V in C-PCM": -4.8}, "log10_of_the_dilute_rate_constant_from_the_separate_reactants_by_ωB97M-V_L_per_mol_s": -3.4}, {"celsius": 80, "barrier_by_ωB97M-V_kJ_per_mol": 103.6, "log10_of_the_rate_per_second_with_1_mol_per_L_of_etchant": {"ωB97M-V": -2.5, "PBE0-D3(BJ)": -1.9, "r²SCAN-D4": 0.3, "LC-ωPBE-D3(BJ)": -5.3, "ωB97M-V in C-PCM": -3.6}}], "net_reaction": {"about": "That bond's reaction with the neutral reagent, between separate molecules in the continuum with no explicit water, each at 1 mol/L but for water, which is pure. The path's own products may differ from these, as by taking up water. Against eight measured equilibria, ωB97M-V's net reactions are 28 kJ/mol (109%) too favourable for the four in which HF replaces a borate's OH, and 6 (47%) off on average for the rest.", "smiles": "OO + O[Si]12[SiH2][SiH]3[SiH2][SiH]([SiH2][SiH]([SiH2]3)[SiH2]1)[SiH2]2 >> O + O[Si]12O[SiH2][SiH]3[SiH2][SiH]([SiH2][SiH]([SiH2]3)[SiH2]1)[SiH2]2", "free_energy_at_25_C_kJ_per_mol": {"ωB97M-V": -499.2, "PBE0-D3(BJ)": -472.6, "r²SCAN-D4": -487.7, "LC-ωPBE-D3(BJ)": -488.0, "CCSD(T)": -504.8, "ωB97M-V in C-PCM": -501.5}, "energy_without_thermal_terms_by_ωB97M-V_kJ_per_mol": -513.9}, "other_saddles_or_held_points": {"about": "These are the structures' own B3LYP-D4 energies, with no thermal terms, above the reactants' complex. None is on the paths above.", "list": [{"between": ["the products' complex", "a side reaction's product"], "is_a_saddle": true, "energy_kJ_per_mol": 73.1, "changing_bonds_ang": ["O–Si 1.95", "Si–Si 2.50", "Si–O 2.51", "O–O 1.61"]}, {"between": ["intermediate 1", "a side reaction's product"], "is_a_saddle": true, "energy_kJ_per_mol": 81.7, "changing_bonds_ang": ["O–H 1.18", "O–H 1.24"]}, {"between": ["the reactants' complex", "intermediate 2"], "is_a_saddle": true, "energy_kJ_per_mol": 112.2, "changing_bonds_ang": ["O–H 1.38", "Si–O 2.01", "O–H 1.54", "O–H 1.09", "O–H 1.04"]}]}, "starts_in_the_search": 8227, "series": ["A bond at a corner of a ten-atom cage cut from silicon and capped with H, as on a (111) face, in which what changes is the centre's groups", "Si–Si bonds of a centre with OH in cages cut from silicon, in which what changes is the site", "M(OH)–M′ in a ten-atom cage, as on a (111) face, in which what changes is the elements", "Si(OH)–Si at a corner of a ten-atom cage cut from silicon and capped with H, as on a (111) face with each etchant"], "structures_ang": {"the separate cluster": ["O -0.204 -1.137 -3.693", "Si -0.153 -0.662 -2.081", "Si -1.852 0.890 -1.586", "Si -1.662 1.619 0.638", "Si -1.861 -0.221 2.080", "Si -0.174 -1.782 1.607", "Si 1.921 -0.771 1.915", "Si 2.133 1.068 0.473", "Si 0.438 2.621 0.945", "Si 1.940 0.347 -1.755", "Si -0.368 -2.497 -0.622", "H -1.012 -1.572 -4.009", "H -1.753 2.056 -2.509", "H -3.186 0.258 -1.796", "H -2.740 2.609 0.932", "H -3.199 -0.854 1.909", "H -1.745 0.231 3.494", "H -0.305 -2.957 2.518", "H 2.060 -0.318 3.327", "H 3.004 -1.756 1.640", "H 3.468 1.706 0.664", "H 0.571 3.803 0.047", "H 0.571 3.095 2.350", "H 3.023 -0.627 -2.067", "H 2.088 1.509 -2.676", "H 0.688 -3.506 -0.920", "H -1.691 -3.151 -0.827"], "the reactants' complex": ["O 2.452 0.847 0.343", "Si 0.908 0.640 -0.282", "Si 1.024 -1.102 -1.852", "Si -1.114 -1.530 -2.718", "Si -2.564 -2.069 -0.953", "Si -2.754 -0.248 0.516", "Si -3.499 1.653 -0.639", "Si -1.967 2.192 -2.334", "Si -1.873 0.389 -3.834", "Si 0.158 2.570 -1.403", "Si -0.640 0.193 1.434", "O 3.725 -1.348 1.269", "O 2.932 -1.718 2.411", "O 2.597 2.489 2.412", "O 1.158 -3.496 1.435", "O 2.203 0.379 4.063", "H 2.536 1.522 1.081", "H 1.582 -2.337 -1.237", "H 1.941 -0.693 -2.953", "H -1.038 -2.673 -3.674", "H -3.903 -2.435 -1.492", "H -2.029 -3.248 -0.214", "H -3.714 -0.585 1.608", "H -4.837 1.395 -1.240", "H -3.634 2.792 0.311", "H -2.422 3.418 -3.051", "H -0.951 0.706 -4.961", "H -3.227 0.144 -4.405", "H 1.116 2.942 -2.482", "H 0.084 3.713 -0.448", "H -0.202 -0.972 2.249", "H -0.720 1.376 2.338", "H 3.266 -0.531 0.931", "H 2.255 -2.347 2.033", "H 2.434 1.790 3.099", "H 1.822 3.071 2.448", "H 0.257 -3.136 1.397", "H 1.372 -3.702 0.511", "H 2.446 -0.376 3.476", "H 2.818 0.325 4.810"], "saddle 1": ["O 2.139 -0.836 -1.603", "Si 0.606 -0.550 -0.861", "Si -1.260 -1.710 -1.706", "Si -3.016 -1.850 -0.147", "Si -2.448 -3.357 1.556", "Si -0.506 -2.568 2.602", "Si -1.067 -0.559 3.666", "Si -1.587 1.001 1.997", "Si -3.448 0.262 0.776", "Si 0.242 1.308 0.550", "Si 1.130 -2.102 0.979", "O 0.459 0.791 -2.360", "O 0.773 0.199 -3.652", "O 2.057 2.631 -2.458", "O 1.312 4.866 -1.281", "O 3.940 1.231 -1.315", "H 2.560 -1.687 -1.411", "H -0.851 -3.108 -2.034", "H -1.824 -1.126 -2.956", "H -4.242 -2.331 -0.853", "H -3.565 -3.486 2.535", "H -2.214 -4.704 0.963", "H -0.031 -3.563 3.610", "H 0.079 -0.055 4.475", "H -2.225 -0.736 4.588", "H -1.904 2.322 2.620", "H -4.642 0.196 1.667", "H -3.755 1.236 -0.310", "H -0.001 2.592 -0.166", "H 1.467 1.512 1.378", "H 2.326 -1.619 1.746", "H 1.560 -3.432 0.432", "H 1.273 1.835 -2.376", "H 1.565 -0.331 -3.421", "H 2.858 2.232 -1.986", "H 1.780 3.468 -1.973", "H 2.038 5.500 -1.162", "H 0.977 4.696 -0.386", "H 3.380 0.418 -1.354", "H 4.061 1.412 -0.370"], "intermediate 1": ["O 1.170 -2.433 0.708", "Si 0.778 -0.771 0.416", "Si 2.077 0.842 1.540", "Si 0.962 2.893 1.827", "Si -0.683 2.675 3.482", "Si -2.193 1.026 2.784", "Si -3.285 1.871 0.893", "Si -1.692 2.037 -0.818", "Si -0.024 3.562 -0.193", "Si -0.734 -0.064 -1.266", "Si -1.014 -0.902 2.136", "O 3.319 -1.502 -0.577", "O 2.044 -0.934 -1.013", "O 0.173 -1.822 -4.855", "O 0.473 -4.208 -1.249", "O 1.649 -2.591 -2.859", "H 0.961 -2.779 1.588", "H 3.377 1.144 0.873", "H 2.413 0.335 2.905", "H 1.958 3.925 2.244", "H -1.377 3.975 3.709", "H -0.035 2.286 4.767", "H -3.187 0.758 3.867", "H -4.378 0.954 0.461", "H -3.899 3.203 1.162", "H -2.347 2.520 -2.072", "H 1.015 3.637 -1.261", "H -0.612 4.925 -0.050", "H -1.839 -1.065 -1.350", "H -0.158 0.029 -2.640", "H -2.075 -1.882 1.724", "H -0.469 -1.487 3.409", "H 3.007 -2.251 -0.027", "H 1.783 -1.821 -2.156", "H -0.206 -0.947 -4.667", "H 0.683 -1.704 -5.673", "H 0.652 -3.632 -0.463", "H -0.492 -4.230 -1.338", "H 1.132 -3.304 -2.335", "H 1.074 -2.267 -3.630"], "saddle 2": ["O 0.125 1.314 2.122", "Si -0.240 0.148 0.869", "Si -1.627 0.795 -0.945", "Si -1.378 -0.587 -2.832", "Si -1.221 -2.840 -2.201", "Si 0.705 -3.202 -0.911", "Si 2.591 -2.459 -2.086", "Si 2.341 -0.156 -2.432", "Si 0.572 0.075 -3.949", "Si 1.835 0.848 -0.362", "Si 0.526 -2.068 1.144", "O -1.839 -0.162 1.742", "O -1.711 -0.646 3.120", "O 2.431 2.491 2.710", "O -1.455 2.890 3.049", "O -3.640 1.759 2.277", "H -0.689 2.114 2.612", "H -1.224 2.174 -1.353", "H -3.087 0.868 -0.643", "H -2.567 -0.410 -3.719", "H -1.187 -3.700 -3.419", "H -2.432 -3.228 -1.421", "H 0.825 -4.667 -0.638", "H 3.813 -2.744 -1.280", "H 2.729 -3.194 -3.377", "H 3.592 0.393 -3.039", "H 0.422 1.493 -4.386", "H 0.801 -0.746 -5.172", "H 1.868 2.327 -0.623", "H 3.081 0.601 0.440", "H -0.325 -2.925 2.019", "H 1.888 -2.060 1.760", "H 1.036 1.702 2.244", "H -1.523 0.169 3.620", "H 2.698 3.179 2.079", "H 3.187 1.883 2.741", "H -2.382 2.549 2.789", "H -1.405 2.872 4.020", "H -4.036 2.159 1.487", "H -3.098 0.993 1.946"], "intermediate 2": ["O 0.383 -2.365 0.491", "Si 0.673 -0.332 0.414", "Si -0.176 -0.362 -1.785", "Si -2.011 1.079 -2.065", "Si -3.582 0.687 -0.367", "Si -2.666 1.233 1.722", "Si -1.927 3.456 1.712", "Si -0.247 3.648 0.091", "Si -1.281 3.305 -1.983", "Si 1.408 2.004 0.424", "Si -0.843 -0.169 2.213", "O 3.011 -1.865 0.744", "O 2.371 -0.545 0.686", "O 1.474 -3.813 -1.467", "O 1.063 -3.369 2.885", "O 3.516 -2.021 -1.966", "H 0.655 -2.786 1.353", "H 0.914 0.089 -2.701", "H -0.589 -1.716 -2.250", "H -2.639 0.795 -3.390", "H -3.990 -0.747 -0.381", "H -4.806 1.502 -0.610", "H -3.707 1.046 2.777", "H -1.400 3.802 3.063", "H -3.057 4.384 1.420", "H 0.332 5.025 0.134", "H -0.323 3.546 -3.099", "H -2.432 4.234 -2.171", "H 2.431 2.266 -0.637", "H 2.076 2.372 1.713", "H -0.124 0.429 3.377", "H -1.384 -1.480 2.672", "H 3.307 -1.961 -0.194", "H 0.797 -2.918 -0.234", "H 0.857 -3.894 -2.210", "H 2.200 -3.234 -1.795", "H 1.762 -4.041 2.851", "H 0.320 -3.807 3.330", "H 3.261 -1.203 -2.421", "H 4.372 -2.274 -2.347"], "saddle 3": ["O 0.237 -2.417 0.287", "Si 0.576 -0.509 0.246", "Si -0.608 -0.293 -1.783", "Si -2.286 1.348 -1.701", "Si -3.596 1.053 0.222", "Si -2.293 1.382 2.145", "Si -1.290 3.498 2.077", "Si 0.112 3.570 0.201", "Si -1.282 3.465 -1.678", "Si 1.615 1.748 0.209", "Si -0.596 -0.238 2.275", "O 2.953 -2.121 0.240", "O 2.289 -0.704 0.257", "O 2.840 -2.476 -2.508", "O 1.620 -3.526 2.254", "O 0.624 -3.880 -1.828", "H 0.376 -2.985 -0.546", "H 0.369 0.087 -2.846", "H -1.241 -1.570 -2.220", "H -3.148 1.200 -2.912", "H -4.174 -0.321 0.231", "H -4.733 2.017 0.212", "H -3.161 1.263 3.354", "H -0.509 3.710 3.329", "H -2.325 4.568 2.006", "H 0.859 4.865 0.192", "H -0.496 3.647 -2.931", "H -2.319 4.535 -1.636", "H 2.472 1.961 -0.997", "H 2.501 1.994 1.387", "H 0.375 0.210 3.317", "H -1.199 -1.509 2.770", "H 3.856 -1.841 0.476", "H 0.635 -2.926 1.054", "H 2.607 -1.613 -2.883", "H 2.979 -2.307 -1.547", "H 1.699 -4.493 2.239", "H 2.381 -3.195 1.733", "H 1.393 -3.409 -2.242", "H -0.109 -3.787 -2.456"], "the products' complex": ["O 2.117 0.041 1.758", "Si 1.196 -0.137 0.396", "Si 2.549 0.329 -1.464", "Si 1.319 0.012 -3.438", "Si 0.610 -2.226 -3.508", "Si -0.865 -2.658 -1.735", "Si -2.761 -1.304 -2.022", "Si -2.211 0.978 -2.010", "Si -0.534 1.450 -3.587", "Si -1.502 1.599 0.138", "Si 0.187 -2.268 0.330", "O 1.266 -1.221 3.908", "O 0.010 1.005 0.409", "O -1.251 -0.238 3.788", "O -0.624 2.412 3.790", "O 1.908 2.626 2.766", "H 1.837 -0.466 2.581", "H 3.050 1.730 -1.382", "H 3.725 -0.585 -1.487", "H 2.202 0.282 -4.611", "H -0.080 -2.502 -4.799", "H 1.795 -3.125 -3.422", "H -1.296 -4.087 -1.790", "H -3.753 -1.574 -0.944", "H -3.397 -1.655 -3.323", "H -3.430 1.771 -2.346", "H -0.087 2.862 -3.427", "H -1.114 1.314 -4.953", "H -1.442 3.076 0.282", "H -2.430 1.066 1.170", "H -0.813 -2.387 1.429", "H 1.229 -3.312 0.538", "H 1.250 -2.185 3.805", "H 2.571 2.775 3.457", "H 0.312 -0.937 3.900", "H -1.644 -0.478 2.936", "H 0.283 2.534 3.411", "H -1.192 3.025 3.300", "H 2.090 1.721 2.423", "H -1.080 0.737 3.731"]}, "run_times": ["search by a learned potential (OrbMol-v2) plus a model of solvation (40 atoms): 1,116 s on 32 vCPUs (AMD EPYC).", "convergence of saddles, with the descents to their ends, by B3LYP-D4 in C-PCM water, in PySCF, 6 runs (40 atoms): 1,866 to 5,962 s each on 32 vCPUs (AMD EPYC).", "relaxation of the lowest candidates by B3LYP-D4 in C-PCM water, in PySCF, 4 runs (40 atoms): 1,392 to 2,272 s each on 32 vCPUs (AMD EPYC).", "vibrations by B3LYP-D4 in C-PCM water, in PySCF, 16 runs (27 to 40 atoms): 783 to 2,731 s each on 32 vCPUs (AMD EPYC, Intel Xeon).", "def2-TZVPD single points in PySCF, in four functionals in SMD water, and in ωB97M-V also in C-PCM and a vacuum, 10 runs (40 atoms): 899 to 1,372 s each on 16 vCPUs (AMD EPYC, Intel Xeon).", "search by a learned potential (OrbMol-v2) plus a model of solvation, 3 runs (13 to 28 atoms): 60 to 121 s each on 16 vCPUs (AMD EPYC).", "relaxation of the lowest candidates by B3LYP-D4 in C-PCM water, in PySCF, 2 runs (27 to 28 atoms): 78 to 476 s each on 16 vCPUs (AMD EPYC).", "relaxation of the lowest candidates by B3LYP-D4 in C-PCM water, in PySCF, 3 runs (3 to 13 atoms): 17 to 130 s each on 4 vCPUs (AMD EPYC).", "vibrations by B3LYP-D4 in C-PCM water, in PySCF, 3 runs (3 to 13 atoms): 7 to 184 s each on 4 vCPUs (AMD EPYC, Intel Xeon).", "search by a learned potential (OrbMol-v2) plus a model of solvation, 2 runs (3 to 4 atoms): 10 to 60 s each on 4 vCPUs (AMD EPYC).", "def2-TZVPD single points in PySCF, in four functionals in SMD water, and in ωB97M-V also in C-PCM and a vacuum, 2 runs (27 to 28 atoms): 598 to 723 s each on 8 vCPUs (AMD EPYC, Intel Xeon).", "def2-TZVPD single points in PySCF, in four functionals in SMD water, and in ωB97M-V also in C-PCM and a vacuum, 3 runs (3 to 13 atoms): 18 to 108 s each on 4 vCPUs (AMD EPYC, Intel Xeon)."]}